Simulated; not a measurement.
{"formula": "SrMgSi", "space_group": "Pnma", "property": "orbital make-up of the electronic states", "method": {"name": "r²SCAN, with Löwdin's projections of the states", "program": "our DFT code", "known_error": "In our tests on 61 crystals, our DFT code and VASP agreed within 0.05 eV on a centre and 1 point on a share nine times in ten, but another choice of orbitals often changes a share by 10 to 60% of itself, and typically moves a centre by 0.1 eV, or by 0.3 for an early metal's d and 0.7 for a metal's p."}, "notes": ["Our DFT code projects the states on free atoms' orbitals, made orthogonal by Löwdin's method, and our own script averages over energy, so counts and shares are approximate.", "A shell's centre is the mean energy of the middle 80% of its filled states, over all its element's atoms, and its marks are the means around their 10% and 90% points. Its count includes its share of the bonds, so a formally empty shell has one too.", "Energies are from the valence-band top, and states are counted down to −17 eV. A shell may have gaps between its marks, so its centre is a mean and needn't be a level. Weight in a distant band can pull a mark far out, and the centre too.", "The shares of the highest filled and the lowest empty state are means over any states that are degenerate with them. Those within 0.3 eV can differ, since a flatter band nearby can outweigh that state.", "The rest of the states lies in shells that aren't named, such as most elements' outer s, or in no orbital, as between the atoms. Most metals' empty p shells aren't projected on, so their neighbours' counts and shares take in part of that weight.", "The empty d shell of Sr is projected on for the shares, and not for the counts.", "The d shell of Sr is wide enough to take in part of the neighbours' states, so its weight in the filled states can be too high.", "The remaining notes are on the crystal's structure and ground state.", "A real form can lie above another if it is made at high pressure or temperature. DFT can also misrank two forms, as r²SCAN puts rutile above anatase, and hcp Co above bcc."], "caution": "The crystal's structure or ground state is in some doubt; see the notes after the results.", "structure": {"cell": {"a": 7.819, "b": 4.595, "c": 8.478}, "sites": [["Sr", "4c", 0.0144, 0.25, 0.184], ["Mg", "4c", 0.1426, 0.25, 0.5644], ["Si", "4c", 0.2822, 0.25, 0.8919]], "relaxed_in": "r²SCAN", "starting_structure": "a calculated one from the Materials Project"}, "values": {"filled_shells": {"Si 3p": {"electrons_per_atom": 4.4, "centre_eV": -1.79, "lower_mark_eV": -3.5, "upper_mark_eV": -0.7}}, "shares_within_0.3_eV_of_the_valence_band_top_percent": {"Si 3p": 78, "Sr 4d": 17, "the rest": 5}, "shares_within_0.3_eV_of_the_conduction_band_bottom_percent": {"Sr 4d": 59, "Si 3p": 12, "the rest": 29}, "shares_of_the_highest_filled_state_percent": {"Si 3p": 83, "Sr 4d": 12, "the rest": 5}, "shares_of_the_lowest_empty_state_percent": {"Sr 4d": 51, "Si 3p": 22, "the rest": 27}}, "ground_state": {"method": "r²SCAN", "program": "our DFT code", "energy_above_hull_meV_per_atom": 12, "magnetic_order": "none"}, "notes_on_the_results": {"notes": ["The remaining notes are on the crystal's structure and ground state.", "The crystal lies 12 meV per atom above another structure of this formula, one built by analogy with a form of BaMgSi, in space group P4/nmm.", "In r²SCAN, a gap as narrow as this crystal's is often half the real one, or less."]}, "run_times": {"this_property": ["Our DFT code, r²SCAN single point with density of states, 2 runs (12 atoms, 112 k-points, 588-point k-mesh for the density of states): 17 to 31 s each on 16 vCPUs (Intel Xeon).", "Of these, the runs added for the analysis of the shells used 8.3 vCPU-minutes.", "Of these, the runs added for the analysis of the band edges used 4.5 vCPU-minutes."]}}